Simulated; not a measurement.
{"formula": "Pd2PtAl2", "space_group": "Cmc2_1", "property": "electric field gradients and quadrupole couplings", "method": {"name": "r²SCAN", "program": "our DFT code", "known_error": "These runs use's own PAW data, which differ from the ground state's."}, "notes": ["The gradients are for atoms at rest. Vzz is the tensor's principal value of largest size. A coupling is the size of eQVzz/h, for the isotope's tabulated quadrupole moment Q (Stone, IAEA, INDC(NDS)-0833, 2021). A site's number counts its element's sites in the structure's order.", "Spin–orbit coupling is left out, which can move the gradients at and beside Pt. In our tests it moved some heavy elements' by next to nothing, and Bi's in Bi₂Se₃ by over half.", "We haven't compared a gradient at Pt with measurement, so the known error doesn't cover it."], "caution": "Some of these results are doubtful; see the notes after them.", "structure": {"cell": {"a": 4.114, "b": 13.518, "c": 5.287}, "sites": [["Pd", "4a", 0, 0.023, 0], ["Pd", "4a", 0, 0.1781, 0.3858], ["Pt", "4a", 0, 0.3798, 0.2164], ["Al", "4a", 0, 0.2074, 0.9046], ["Al", "4a", 0, 0.4276, 0.7424]], "relaxed_in": "r²SCAN", "starting_structure": "a calculated one from the Alexandria database"}, "values": {"sites": {"Pd1": {"Vzz_1e21_V_per_m2": 6.7, "asymmetry": 0.86, "isotope": "105Pd", "quadrupole_coupling_size_MHz": 107, "highest_NQR_line_MHz": 28.9}, "Pd2": {"Vzz_1e21_V_per_m2": -4.91, "asymmetry": 0.24, "isotope": "105Pd", "quadrupole_coupling_size_MHz": 78.3, "highest_NQR_line_MHz": 23.2}, "Pt": {"Vzz_1e21_V_per_m2": 9.24, "asymmetry": 0.62, "Vzz_axis": "towards a neighbouring Al"}, "Al1": {"Vzz_1e21_V_per_m2": 1.68, "asymmetry": 0.03, "isotope": "27Al", "quadrupole_coupling_size_MHz": 5.97, "highest_NQR_line_MHz": 1.79}, "Al2": {"Vzz_1e21_V_per_m2": 2.5, "asymmetry": 0.33, "isotope": "27Al", "quadrupole_coupling_size_MHz": 8.86, "highest_NQR_line_MHz": 2.6}}}, "ground_state": {"method": "r²SCAN", "program": "our DFT code", "energy_above_hull_meV_per_atom": 74, "magnetic_order": "none"}, "notes_on_the_results": {"notes": ["By Löwdin's projections in our DFT code, Pt's d orbitals hold 9.08 electrons, and dxy + dx²−y² − (dxz + dyz)/2 − dz² is +0.01, with z along the axis of Vzz. These counts move charge from anions to cations, so they compare only between sites with like neighbours, and to about 0.03 electron. A positive imbalance makes Vzz more positive, but uneven p orbitals, which aren't counted, often outweigh it.", "The gradient at Pd1, Pd2 and Pt is what is left of large parts that cancel. In our repeats of gradients over 0.3 × 10²¹ V/m² that passed our other checks, our DFT code's and VASP's sizes differed by over a quarter at 3 of 36 sites of Pd.", "At Pd1, Pd2, Al1 and Al2, a coarser mesh of k-points may change the gradient by up to a quarter, or by 0.04 × 10²¹ V/m² where it is small.", "Where the asymmetry is near 1, Vzz's sign and axis say little."]}, "run_times": {"this_property": ["Our DFT code, r²SCAN single point with electric field gradients (10 atoms, 2,560 k-points): 1.7 min on 4 vCPUs (Intel Xeon).", "Our DFT code, r²SCAN single point with electric field gradients on a coarser k-mesh as a check (10 atoms, 1,296 k-points): 1.9 min on 4 vCPUs (Intel Xeon).", "Our DFT code, r²SCAN single point (10 atoms, 576 k-points): 54 s on 4 vCPUs (Intel Xeon).", "Together these used 18 vCPU-minutes."]}}